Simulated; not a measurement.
{"formula": "MgAg", "space_group": "Pm-3m", "property": "the elastic constants, and the bulk, shear and Young's moduli", "method": {"name": "small strains, starting from the crystal as relaxed in LAK", "program": "VASP 6.6.1", "run_in": "LAK", "as_run": ["VASP strained the relaxed crystal, in LAK."], "in_general": "The cell is strained slightly along each independent direction, its atoms are relaxed, and the elastic constants are read from the stresses, in the ground state's own method and magnetic order. The moduli are Hill's means for a dense polycrystal at 0 K. They say how a perfect crystal gives at first, and nothing of when it yields or breaks. Our DFT code, VASP or ABINIT gives the forces and stresses, and our own scripts fit the constants to them. Outside our DFT code they also relax the atoms, and they correct VASP's stress for its cutoff."}, "notes": ["VASP strained the relaxed crystal, in LAK."], "caution": "Some of these results are doubtful; see the notes after them.", "values": {"bulk_modulus_in_GPa": 58, "shear_modulus_in_GPa": 27, "Young's_modulus_in_GPa": 70}, "structure": {"cell": {"a": 3.371}, "sites": [["Mg", "1a", 0, 0, 0], ["Ag", "1b", 0.5, 0.5, 0.5]], "relaxed_in": "LAK", "starting_structure": "a measured one from the Crystallography Open Database"}, "notes_on_the_results": {"notes": ["Elastic constants in GPa (atoms relaxed under strains of about 2%): C₁₁ = 74.1, C₁₂ = 49.4, C₄₄ = 45.8.", "A polycrystal, by Hill's mean: bulk modulus 57.6 GPa, shear modulus 27.2 GPa, Young's modulus 70.5 GPa, Poisson's ratio 0.30. The crystal is so anisotropic that the mean is only a rough guide, since Reuss's and Voigt's bounds put the shear modulus between 22.0 and 32.4 GPa."]}, "run_times": {"this_calculation": ["The learned potential PET-OMat, finite-difference Hessian to precondition DFT's relaxation, 2 runs (2 atoms): 1 s each on 4 vCPUs (Intel Xeon).", "VASP, LAK relaxation in a fixed cell for the elastic constants, 2 runs (2 atoms, 24×24×24 k-mesh, 1 step): 3.8 to 4.0 min each on 16 vCPUs (AMD EPYC).", "Together these used 2.1 vCPU-hours."]}}